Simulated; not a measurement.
{"formula": "HfO2", "space_group": "P2_1/c", "property": "quasiparticle band gap", "method": {"name": "G₀W₀ from r²SCAN, without phonons or spin–orbit coupling, but for the values that name the coupling", "program": "dft", "known_error": "In our tests on 47 oxides of early transition metals, G₀W₀ from r²SCAN was nearly always too wide: by 0.3 eV on average against ten band gaps, and by 1.2 against 37 edges of absorption. With Ti, V or Cr that is probably partly because our basis is incomplete."}, "notes": ["For the gap with spin–orbit coupling, each band edge is moved as the coupling moves it in r²SCAN.", "Excitons absorb light below this gap: by some tens of meV in a covalent semiconductor, by up to several tenths of an eV in an oxide, and by 1 to 4 eV where molecular ions or separate groups, such as NO₂⁻ or VO₄³⁻, hold them.", "The DFT code gives the quasiparticle levels, and our own scripts extrapolate them in plane waves and k-points and interpolate them onto a denser mesh of k-points.", "Coordinates of k are in the reciprocal axes of the conventional cell."], "caution": "Some of these results are doubtful; see the notes after them.", "structure": {"cell": {"a": 5.114, "b": 5.181, "c": 5.296, "beta": 99.49}, "sites": [["Hf", "4e", 0.2238, 0.0419, 0.2919], ["O", "4e", 0.0521, 0.7424, 0.5214], ["O", "4e", 0.4302, 0.1665, 0.6558]], "relaxed_in": "r²SCAN", "starting_structure": "a measured one from the Crystallography Open Database"}, "values": {"band_gap_eV": 6.19, "gap_type": "indirect, but nearly direct", "valence_top_at": "Γ", "conduction_bottom_at": "zone-boundary point k = (0.5, 0, 0)", "least_direct_gap_eV": 6.27, "least_direct_gap_at": "near k = (0.45, 0, 0.13)", "numerical_error_eV": 0.1, "quasiparticle_weight_at_valence_top": 0.78, "quasiparticle_weight_at_conduction_bottom": 0.83, "gap_between_the_same_states_in_r²SCAN_eV": 4.59, "gap_between_the_same_states_with_bare_exchange_eV": 14.7, "band_gap_with_spin_orbit_eV": 6.19, "least_direct_gap_with_spin_orbit_eV": 6.26}, "measured": ["The measured band gap is about 5.7 eV, at an unstated temperature, by optical absorption, on a film, taken here to be of the form with space group P2_1/c (Hildebrandt et al., arXiv:1111.2785, 2011).", "A measured gap includes the effects of vibrations and of spin–orbit coupling, which usually narrow it, and an optical one is lower again by the exciton's binding. Where the gap is indirect, a value that isn't said to be direct or indirect may be the lowest direct gap.", "Measured: band gap 5.7 eV (monoclinic).", "Measured: band gap 6.0 eV (monoclinic, approximate).", "Measured: smallest direct gap 5.61 eV (monoclinic, powder, 300 K, diffuse reflectance)."], "ground_state": {"method": "r²SCAN", "program": "dft", "energy_above_hull_meV_per_atom": 0, "band_gap_eV": 4.59, "band_gap_with_spin_orbit_eV": 4.59, "magnetic_order": "none"}, "notes_on_the_results": {"notes": ["Other k-points, in another valley or along a flat band, lie so near an edge in energy that whether the gap is direct is too close to tell.", "On 54 k-points, with the screening and the empty bands cut off at 100 eV, G₀W₀'s gap is an unconverged 5.81 eV. Extrapolating the mesh, from 27 and 54 points, changes that by 0.00 eV. Extrapolating the basis, by runs with harder PAW files and cutoffs of up to 260 eV on a coarser mesh, and by a remainder that is fitted to higher cutoffs in small cells, changes it by +0.39 eV. An edge lies between the mesh's points, where the correction is interpolated. The numerical error is about ±0.10 eV, mostly from the basis.", "Spin–orbit coupling changes r²SCAN's gap by under 0.02 eV."]}, "run_times": {"this_property": ["G₀W₀@r²SCAN quasiparticle energies with their ground state, 5 runs (12 atoms): from 44 s (4 k-points, 390 bands, 100 eV screening cutoff) to 15 min (4 k-points, 1,394 bands, 260 eV screening cutoff) on 4 vCPUs (Intel Xeon), summing to 28 min.", "G₀W₀@r²SCAN quasiparticle energies with their ground state (12 atoms, 54 k-points, 390 bands, 100 eV screening cutoff): 10 min on 16 vCPUs (Intel Xeon).", "r²SCAN single point with band energies, 2 runs (12 atoms, 72 k-points): 9 s (bands at 1 k-point) and 11 s (bands at 18 k-points) on 4 vCPUs (Intel Xeon).", "r²SCAN+SOC single point with band energies (12 atoms, 72 k-points, with a search for the band edges): 1.9 min on 16 vCPUs (AMD EPYC).", "Together these used 5.2 vCPU-hours."]}}